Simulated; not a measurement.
{"formula": "TiHSeCl", "space_group": "R3m", "property": "band gap", "method": {"name": "HSE06, without phonons or spin–orbit coupling, but for the values that name the coupling", "program": "dft", "known_error": "We have no test on such crystals, and in our tests on other compounds of early transition metals HSE06 was usually wider than the measured gap, mostly an edge of absorption, by 0.4 to 1.0 eV."}, "notes": ["HSE06's band edges were sought on its k-mesh, at points where the ground state's bands lie at or near their edges, and where its own levels pointed to a narrower gap. So a place that symmetry doesn't fix is usually taken from those bands, and is only rough.", "Coordinates of k are in the reciprocal axes of the conventional cell."], "values": {"band_gap_eV": 2.0, "gap_type": "indirect", "valence_top_at": "near k = (0.05, 0.05, 1.5)", "conduction_bottom_at": "near k = (0.15, 0.15, 0)", "least_direct_gap_eV": 2.27, "least_direct_gap_at": "near k = (0.05, 0.05, 1.5)", "band_gap_with_spin_orbit_eV": 1.92}, "structure": {"cell": {"a": 3.324, "c": 19.735}, "sites": [["Ti", "3a", 0, 0, 0], ["H", "3a", 0, 0, 0.3321], ["Se", "3a", 0, 0, 0.5804], ["Cl", "3a", 0, 0, 0.7516]], "relaxed_in": "r²SCAN+rVV10", "starting_structure": "a calculated one from the Alexandria database"}, "ground_state": {"method": "r²SCAN+rVV10", "program": "dft", "energy_above_hull_meV_per_atom": 21, "band_gap_eV": 1.42, "magnetic_order": "none"}, "notes_on_the_results": {"notes": ["The gap with spin–orbit coupling is HSE06's, less the 0.08 eV that the coupling takes from the gap in r²SCAN on this structure."]}, "run_times": {"this_property": ["HSE06 single point with band energies (4 atoms, 256 k-points, bands at 3 k-points): 17 s on 16 vCPUs (Intel Xeon).", "r²SCAN single point, 2 runs (4 atoms): 7 s (196 k-points) and 11 s (722 k-points) on 4 vCPUs (Intel Xeon).", "r²SCAN single point with band energies, 3 runs (4 atoms, 196 k-points): from 7 s (bands at 8 k-points) to 10 s (bands at 113 k-points) on 4 vCPUs (Intel Xeon), summing to 26 s.", "r²SCAN+SOC single point with band energies (4 atoms, 196 k-points, with a search for the band edges over many further k-points): 26 s on 4 vCPUs (Intel Xeon).", "Together these used 9.2 vCPU-minutes.", "Of these, the runs added for a study of the band edges with spin–orbit coupling (methods run: r²SCAN, r²SCAN+SOC) used 4.7 vCPU-minutes.", "A calculation may also rest on runs that weren't added for it."]}}